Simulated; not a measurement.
{"formula": "U3TiGe5", "space_group": "P6_3/mcm", "property": "orbital make-up of the electronic states", "method": {"name": "r²SCAN, with Löwdin's projections of the states", "program": "our DFT code", "known_error": "In our tests on 61 crystals, our DFT code and VASP agreed within 0.05 eV on a centre and 1 point on a share nine times in ten, but another choice of orbitals often changes a share by 10 to 60% of itself, and typically moves a centre by 0.1 eV, or by 0.3 for an early metal's d and 0.7 for a metal's p."}, "notes": ["Our DFT code projects the states on free atoms' orbitals, made orthogonal by Löwdin's method, and our own script averages over energy, so counts and shares are approximate.", "A shell's centre is the mean energy of the middle 80% of its filled states, over all its element's atoms, and its marks are the means around their 10% and 90% points. Its count includes its share of the bonds, so a formally empty shell has one too.", "Energies are from the Fermi level, and states are counted down to −12 eV, or −17 for U 6d, Ti 3d, Ge 4s and Ge 4p. A shell may have gaps between its marks, so its centre is a mean and needn't be a level. Weight in a distant band can pull a mark far out, and the centre too.", "In reality the 5f states of U are much changed by spin–orbit coupling and by correlation, which are left out, so their figures are only a rough guide.", "Densities of states are of both spins, and are converged to about 5%, except beside narrow peaks and in dips. Those at the Fermi level are averaged over about 0.1 eV, so beside a steep edge they take in its tail.", "The rest of the states lies in shells that aren't named, such as most elements' outer s, or in no orbital, as between the atoms. Most metals' empty p shells aren't projected on, so their neighbours' counts and shares take in part of that weight.", "The d shell of U is wide enough to take in part of the neighbours' states, so its weight in the filled states and at the Fermi level can be too high.", "The remaining notes are on the crystal's structure and ground state.", "A partly filled 5f shell has several states in r²SCAN, and a calculation can end in one that is up to 0.1 eV per atom above the lowest, with another gap and another ranking of the magnetic orders. In our tests, r²SCAN's volumes for metals with moments on uranium ran from 4% too small to 7% too large.", "DFT can miss strong correlation in the 5f bands of uranium, so the real states at the Fermi level may be quite different.", "r²SCAN can give a metal moments that are too large, or that the real one lacks, and can choose the wrong order."], "caution": "The crystal's structure or ground state is in some doubt; see the notes after the results.", "structure": {"cell": {"a": 8.569, "c": 5.746}, "sites": [["U", "6g", 0.3871, 0, 0.25], ["Ti", "2b", 0, 0, 0], ["Ge", "4d", "1/3", "2/3", 0], ["Ge", "6g", 0.7406, 0, 0.25]], "relaxed_in": "r²SCAN", "starting_structure": "a calculated one from the Materials Project"}, "values": {"filled_shells": {"U 6d": {"electrons_per_atom": 2.9, "centre_eV": -3.21, "lower_mark_eV": -8.3, "upper_mark_eV": -0.7}, "U 5f": {"electrons_per_atom": 2.9, "centre_eV": -0.76, "lower_mark_eV": -2.0, "upper_mark_eV": -0.1}, "Ti 3d": {"electrons_per_atom": 2.9, "centre_eV": -1.62, "lower_mark_eV": -4.9, "upper_mark_eV": -0.3}, "Ge 4s": {"electrons_per_atom": 1.3, "centre_eV": -8.24, "lower_mark_eV": -9.5, "upper_mark_eV": -5.3}, "Ge 4p": {"electrons_per_atom": 2.5, "centre_eV": -2.28, "lower_mark_eV": -4.7, "upper_mark_eV": -0.7}}, "states_at_the_fermi_level_per_eV_per_atom": 0.88, "mean_states_per_eV_per_atom_in_ranges_from_the_fermi_level": {"−1.5 to 0 eV": 1.12, "−0.3 to 0 eV": 0.93, "0 to 0.3 eV": 0.85, "0 to 1.5 eV": 1.25}, "shares_at_the_fermi_level_percent": {"U 5f": 66, "Ge 4p": 14, "Ti 3d": 9, "U 6d": 9, "Ge 4s": 1, "the rest": 2}, "states_at_the_fermi_level_per_eV_per_atom_of_its_element": {"U 6d": 0.23, "U 5f": 1.74, "Ti 3d": 0.73, "Ge 4s": 0.012, "Ge 4p": 0.21}}, "ground_state": {"method": "r²SCAN", "program": "our DFT code", "energy_above_hull_meV_per_atom": 0, "magnetic_order": "ferrimagnetic"}, "notes_on_the_results": {"notes": ["Within 1.5 eV of the Fermi level the density of states, per eV and atom and averaged over about 0.1 eV, is highest (2.32) at the upper end of that range. Within 1.5 eV of the Fermi level it is lowest (0.81) at +0.10 eV.", "The remaining notes are on the crystal's structure and ground state.", "The ground state's moments on uranium are the spins alone, without the orbital moments that spin–orbit coupling brings. The real moments on uranium, and their order, may be quite different, and in many such metals they vanish.", "In its magnetic order, a distortion strains the crystal by up to 0.3% and shifts atoms by up to 0.02 Å, which is averaged out in the structure that is given."]}, "run_times": {"this_property": ["Our DFT code, r²SCAN single point with density of states (18 atoms, 150 k-points, 972-point k-mesh for the density of states, spin-polarised): 3.6 min on 16 vCPUs (AMD EPYC)."]}}